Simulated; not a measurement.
{"formula": "Rh5Ga4Ge", "space_group": "P4/mmm", "property": "relaxed structure and formation energy", "method": {"name": "r²SCAN", "program": "dft", "known_error": "On alloys and other crystals with few anions or none in our tests, it missed measured formation enthalpies by 0.05 eV per atom and volumes by 1.5% on average. Its competing phases and elements may have used any of our builds. Put on one zero, their energies agreed within 0.13 meV per atom in nine of ten, but about one magnetic run in fifty ended in another state."}, "notes": ["A learned potential took the relaxation's first steps, and DFT finished it. No distortion of lower symmetry was looked for, except any that an order of spins or orbitals brings, so the crystal may be unstable against one.", "The hull is built from a list of measured and predicted phases of these elements, in the same method. Most of those were relaxed by a learned potential and then loosely by DFT, which in a few left the potential's cell as it was.", "In our tests the cohesive energies of 22 transition metals missed by 0.4 eV per atom on average, and a compound carries its elements' errors in proportion.", "The states at the Fermi level are averaged over about 0.1 eV.", "A label such as Rh1 counts that element's sites, in the structure's order.", "The formation energy is relative to fcc Rh, α-Ga and diamond Ge.", "Our list of phases has no other structure of this formula, so none was compared."], "structure": {"cell": {"a": 2.95, "c": 15.716}, "sites": [["Rh", "1a", 0, 0, 0], ["Rh", "2g", 0, 0, 0.1963], ["Rh", "2g", 0, 0, 0.3978], ["Ga", "2h", 0.5, 0.5, 0.0984], ["Ga", "2h", 0.5, 0.5, 0.2957], ["Ge", "1d", 0.5, 0.5, 0.5]], "relaxed_in": "r²SCAN", "before_relaxation": {"source": "a calculated one from the Alexandria database", "space_group": "P4/mmm", "cell": {"a": 2.974, "c": 15.986}, "sites": [["Rh", "1a", 0, 0, 0], ["Rh", "2g", 0, 0, 0.1973], ["Rh", "2g", 0, 0, 0.3997], ["Ga", "2h", 0.5, 0.5, 0.0985], ["Ga", "2h", 0.5, 0.5, 0.2963], ["Ge", "1d", 0.5, 0.5, 0.5]]}}, "values": {"formation_energy_eV_per_atom": -0.631, "energy_above_hull_meV_per_atom": 63, "cohesive_energy_eV_per_atom": 4.87, "band_gap_eV": 0.0, "states_at_fermi_level_per_eV_per_atom": 0.36, "unenhanced_sommerfeld_coefficient_mJ_per_K2_per_mol_of_atoms": 0.85, "density_g_per_cm3": 10.51, "volume_Å3_per_atom": 13.68, "magnetic_order": "none", "dimensions_of_bonding": 3, "is_polar": false, "nearest_neighbours_Å": {"Rh–Ga": 2.59, "Rh–Ge": 2.63}, "neighbours": {"Rh1": "8 Ga at 2.60 Å and 6 Rh (4 at 2.95 and 2 at 3.09 Å)", "Rh2": "8 Ga (4 at 2.59 and 4 at 2.61 Å) and 6 Rh (4 at 2.95, 1 at 3.09 and 1 at 3.17 Å)", "Rh3": "4 Ga at 2.63 Å, 4 Ge at 2.63 Å and 4 Rh at 2.95 Å", "Ga1": "8 Rh (4 at 2.59 and 4 at 2.60 Å) and 4 Ga at 2.95 Å", "Ga2": "8 Rh (4 at 2.61 and 4 at 2.63 Å) and 4 Ga at 2.95 Å", "Ge": "8 Rh at 2.63 Å and 4 Ge at 2.95 Å"}, "shortest_distances_of_other_pairs_Å": {"Ga–Ge": 3.21}, "lowest_mixture_of_other_formulas": [{"formula": "RhGa", "space_group": "Pm-3m", "share_of_atoms": 0.8, "formation_energy_eV_per_atom": -0.727, "structure_is_from": "the Materials Project"}, {"formula": "RhGe", "space_group": "Pnma", "share_of_atoms": 0.2, "formation_energy_eV_per_atom": -0.558, "structure_is_from": "the Materials Project"}], "energy_above_that_mixture_meV_per_atom": 63}, "notes_on_the_results": {"notes": ["Weak moments appear on a coarse mesh of k-points, but not on the finest."]}, "run_times": {"relaxation_and_ground_state": ["The learned potential PET-MAD, first guess at the structure, which DFT may not use (10 atoms): 18 s on 4 vCPUs (AMD EPYC).", "r²SCAN single point, 11 runs: from 10 s (10 atoms, 64 k-points, spin-polarised) to 56 s (20 atoms, 128 k-points, spin-polarised, light settings) on 4 vCPUs (AMD EPYC), summing to 5.9 min.", "r²SCAN single point, 6 runs (spin-polarised): from 13 s (10 atoms, 676 k-points) to 29 s (20 atoms, 338 k-points) on 16 vCPUs (AMD EPYC), summing to 2.3 min.", "r²SCAN relaxation, 5 runs (spin-polarised): from 19 s (10 atoms, 288 k-points, 7 steps) to 2.0 min (20 atoms, 338 k-points, 12 steps) on 16 vCPUs (AMD EPYC), summing to 6.2 min.", "r²SCAN single point with band energies (10 atoms, 507 k-points, bands at 169 k-points): 11 s on 16 vCPUs (AMD EPYC).", "Together these used 2.7 vCPU-hours."]}}